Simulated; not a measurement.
{"formula": "Ca2AuSb", "space_group": "Fm-3m", "property": "point defect", "of": {"defect": "Ge on Sb's site"}, "method": {"name": "HSE06 supercell at one k-point, with the atoms held where r²SCAN+rVV10 left them after a search in PBEsol, and corrected for its size", "program": "VASP 6.6.1, with our DFT code for the band gap and the permittivities, and pydefect 0.10.1 for the correction"}, "notes": ["Only the nearest neighbours are listed, so longer bonds may be left out.", "A shallow level's depth isn't the hybrid's own, since the model takes its mass and permittivity from the study in r²SCAN.", "The remaining notes are on the crystal's structure and ground state.", "The ground state's two gaps alone don't show whether spin–orbit coupling has inverted the bands.", "Without spin–orbit coupling, a narrow gap in r²SCAN+rVV10 of a compound of Sb, Te, Hg or Tl can be too wide as well as too narrow.", "With spin–orbit coupling a gap in r²SCAN+rVV10 is usually too narrow, unless the bands are inverted, so it needn't be nearer the real one than the gap without."], "structure": {"cell": {"a": 7.446}, "sites": [["Ca", "8c", 0.25, 0.25, 0.25], ["Au", "4a", 0, 0, 0], ["Sb", "4b", 0.5, 0.5, 0.5]], "relaxed_in": "r²SCAN+rVV10", "starting_structure": "a calculated one from the Open Quantum Materials Database"}, "values": {"host_band_gap_eV": 0.36, "stable_charges": [0, -1], "transition_levels": [{"charges": "0/-1", "above_valence_band_eV": 0.0, "below_conduction_band_eV": 0.36, "kind": "shallow acceptor"}]}, "ground_state": {"method": "r²SCAN+rVV10", "program": "our DFT code", "energy_above_hull_meV_per_atom": 43, "magnetic_order": "none"}, "notes_on_the_results": {"notes": ["Charges from +1 to −1 were calculated, in a supercell of 48 atoms whose images lie 10.5 Å apart. There, at one mean-value k-point, away from Γ, VASP relaxed nine defect structures with PBEsol, and then, with r²SCAN+rVV10, the best at each charge that the defect held. A relaxation stops, often at its first step in the second functional, once it is predicted to gain under 4 meV more in the first or 8 meV in the second, and that gain is counted. One that runs out of steps may have up to 50 meV left. The size correction (after Kumagai and Oba) uses a static permittivity of 47. Across a direct gap of only 0.50 eV that permittivity may be too large, and so the correction too small.", "VASP then ran HSE06 on two of the defect's structures and on the perfect cell, with the atoms held. Those are the states that were stable in r²SCAN or might become so, and the hybrid hasn't tested any other charge. The valence-band top is the perfect cell's highest level, moved by r²SCAN's step from its k-point to the true top, and the gap of 0.4 eV is HSE06's by our DFT code. These values leave out spin–orbit coupling, which narrows the ground state's gap by 0.38 eV.", "As the Fermi level rises through the gap, the defect's charge goes from 0 to −1. (0/−1) is shallow: no deeper state of its hole was found, and a hydrogen-like model with a calculated band mass of 0.1 free-electron masses binds it by under 0.01 eV. No positive state was found to be stable in the gap.", "Counting from the valence-band top, the study from r²SCAN+rVV10's energies, in the same gap, has (0/−1) shallow, under 0.01 eV from the valence-band top by a hydrogen-like model.", "At a charge of −1, it has 8 Ca at 3.15 Å and 6 Au at 3.65 to 3.68 Å, where Sb had 8 Ca at 3.22 Å and 6 Au at 3.72 Å.", "The remaining notes are on the crystal's structure and ground state.", "Another structure of this formula, one from our own calculations in space group P2_1/m, lies 42 meV per atom below the crystal."], "on_the_method": {"known_error": "Only two deep acceptors' levels were checked, which were 0.06 and 0.13 eV deeper than measured."}}, "run_times": {"this_property": ["Our DFT code, r²SCAN single point, 2 runs (4 atoms): 5 s (5×5×5 k-mesh) and 6 s (7×7×7 k-mesh) on 4 vCPUs (AMD EPYC).", "Our DFT code, r²SCAN single point with band energies, 4 runs (4 atoms, 6×6×6 k-mesh): from 6 s (bands at 18 k-points) to 7 s (bands at 21 k-points) on 4 vCPUs (AMD EPYC), summing to 26 s.", "Our DFT code, HSE06 single point with band energies (4 atoms, 5×5×5 k-mesh, bands at 3 k-points): 13 s on 16 vCPUs (AMD EPYC).", "Our DFT code, r²SCAN single point with band energies (4 atoms, 6×6×6 k-mesh, bands at 4 k-points): 6 s on 4 vCPUs (Intel Xeon).", "Our DFT code, r²SCAN DFPT Γ-point phonons, permittivity and Born charges with their ground state (4 atoms, 7×7×7 k-mesh, 11×11×11 k-mesh for the density and further k-points of its own for the field's response): 2.2 min on 4 vCPUs (Intel Xeon).", "pydefect, finite-size charge corrections, 9 runs: 2 s each on 4 vCPUs (Intel Xeon), summing to 18 s.", "Its runs, timed or not, include those on the perfect crystal, and the semilocal search for the defect's structures."]}}